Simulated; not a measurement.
{"formula": "Zr3O3N2", "space_group": "Cmcm", "property": "point defect", "of": {"defect": "N on O's site", "site": ["O", "4c", 0, 0.753, 0.25]}, "method": {"name": "HSE06 supercell at one k-point, with the atoms held where r²SCAN left them after a search in PBEsol, and corrected for its size", "program": "VASP 6.6.1, with our DFT code for the band gap and the permittivities, and pydefect 0.10.1 for the correction", "known_error": "This sort of defect wasn't checked systematically, but donors' levels deeper than 0.1 eV were 0.3 eV from measured ones on average, and anion vacancies' 0.5 eV; it binds localised holes less deeply than our study in r²SCAN, by up to 2 eV in the widest gaps."}, "notes": ["Charges from +1 to −1 were calculated, in a supercell of 80 atoms whose images lie 10.6 Å apart. There, at one mean-value k-point, away from Γ, VASP relaxed nine defect structures with PBEsol, and then, with r²SCAN, the best at each charge that the defect held. A relaxation stops, often at its first step in the second functional, once it is predicted to gain under 4 meV more in the first or 8 meV in the second, and that gain is counted. One that runs out of steps may have up to 50 meV left. The size correction (after Kumagai and Oba) uses a static permittivity of 13 to 25 by axis. Of two sites it is on the one that is lowest at a charge of −1, by 0.68 eV in PBEsol. Its other charges were started only there, and on another site its levels may differ.", "Only the nearest neighbours are listed, so longer bonds may be left out.", "The remaining notes are on the crystal's structure and ground state.", "The gap in r²SCAN is typically 20 to 30% too narrow, by our tests."], "caution": "Some of these results are doubtful; see the notes after them.", "values": {"host_band_gap_eV": 4.08, "stable_charges": [0, -1], "further_charges_may_be_stable": true, "transition_levels": [{"charges": "0/-1", "above_valence_band_eV": 0.37, "below_conduction_band_eV": 3.71}]}, "structure": {"cell": {"a": 4.048, "b": 10.643, "c": 10.646}, "sites": [["Zr", "4c", 0, 0.1909, 0.25], ["Zr", "8f", 0, 0.1434, 0.5577], ["O", "4c", 0, 0.753, 0.25], ["O", "8f", 0, 0.0436, 0.1156], ["N", "8f", 0, 0.2987, 0.0789]], "relaxed_in": "r²SCAN", "starting_structure": "a calculated one from the Materials Project"}, "ground_state": {"method": "r²SCAN", "program": "our DFT code", "energy_above_hull_meV_per_atom": 7, "magnetic_order": "none"}, "notes_on_the_results": {"notes": ["VASP then ran HSE06 on three of the defect's structures and on the perfect cell, with the atoms held. Those are the states that were stable in r²SCAN or might become so, and the hybrid hasn't tested any other charge. The valence-band top is the perfect cell's highest level, moved by r²SCAN's step from its k-point to the true top, and the gap of 4.1 eV is HSE06's by our DFT code.", "As the Fermi level rises through the gap, the defect's charge goes from 0 to −1. (0/−1) lies 0.37 eV above the valence-band top and 3.71 eV below the conduction-band bottom. No positive state was found to be stable in the gap (but no starting structure put a second hole into the first one's distortion).", "Counting from the valence-band top, the study from r²SCAN's energies, in the same gap, has (0/−1) at 0.43 eV. That study's energy at a charge of 0 isn't plain r²SCAN's, whose self-interaction tends to spread a carrier. The trapped hole's energy is taken from its orbital, as calculated in the same structure without that carrier.", "At a charge of −1, it has 4 Zr at 2.08 to 2.24 Å, where O had 4 Zr at 2.13 to 2.33 Å. At a charge of 0, with one unpaired electron and 57% of the atoms' spin on two N, it has 4 Zr at 2.11 to 2.28 Å, where O had 4 Zr at 2.13 to 2.33 Å.", "With self-interaction taken out, the study in r²SCAN traps a hole 0.43 eV from the valence-band top, at a charge of 0. Methods can differ by half an eV or more on such a carrier, even on one structure.", "HSE06 often makes so wide a gap too narrow, by a few tenths of an eV or, in the widest, by over 2 eV, so levels may lie further from one edge or both than is given, and one just inside the true gap may be missed.", "Another form of this crystal is 4 meV per atom lower, so this one may be unstable to a distortion that this supercell can't hold."]}, "run_times": {"this_property": ["Our DFT code, r²SCAN single point (16 atoms, 48 k-points): 5 s on 4 vCPUs (AMD EPYC 9R45).", "Our DFT code, HSE06 single point with band energies (16 atoms, 24 k-points, bands at 2 k-points): 43 s on 16 vCPUs (Intel Xeon).", "Our DFT code, r²SCAN single point with band energies (16 atoms, 96 k-points, bands at 4 k-points): 10 s on 4 vCPUs (AMD EPYC 9R45).", "Our DFT code, r²SCAN DFPT Γ-point phonons, permittivity and Born charges with their ground state (16 atoms, 48 k-points, further k-points of its own for the field's response): 45 s on 16 vCPUs (AMD EPYC).", "pydefect, finite-size charge corrections, 19 runs: 2 to 5 s each on 4 vCPUs, summing to 57 s.", "Its runs, timed or not, include those on the perfect crystal, and the semilocal search for the defect's structures."]}}